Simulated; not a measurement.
{"formula": "Ca3Sc2TaN6", "space_group": "C2/m", "property": "optical response and colour of a metal", "method": {"name": "r²SCAN", "program": "dft", "known_error": "In our tests on 21 metals, its reflectance near 633 nm missed the measured one by 4 percentage points in the median, but by 19 to 28 in copper, TiN and AuAl₂, and in an earlier test by 38 in VN."}, "notes": ["The spectrum is that of independent particles, without local fields or spin–orbit coupling. The free electrons' damping isn't calculated, but taken as 0.1 eV. The transitions between bands are smeared by 0.1 eV, and their lifetimes, which would smooth peaks and dips, are left out.", "A reflectance is a flat surface's at normal incidence, and the colour is that of its mirror reflection in daylight. They and ε are means over polarisations. The film is free-standing and has that mean ε, and the sunlight is AM1.5G. The sphere is far smaller than the wavelength, and a value for a range is a mean over photon energy.", "The lowest plasmon is taken as the first energy at which ε₁ rises through zero with an ε₂ under 2, or under 5 if that zero is sharp. The strongest peak of energy loss can lie far higher."], "structure": {"cell": {"a": 5.628, "b": 9.75, "c": 5.84, "beta": 108.78}, "sites": [["Ca", "2a", 0, 0, 0], ["Ca", "4g", 0, 0.3321, 0], ["Sc", "4h", 0, 0.1664, 0.5], ["Ta", "2d", 0, 0.5, 0.5], ["N", "4i", 0.254, 0, 0.7126], ["N", "8j", 0.2297, 0.3414, 0.7133]], "relaxed_in": "r²SCAN", "starting_structure": "a calculated one from the Alexandria database"}, "values": {"unscreened_plasma_energy_of_free_electrons_eV": 2.6, "least_unscreened_plasma_energy_over_polarisations_eV": 2.31, "polarisation_of_plasmon_and_onset": "in the direction in which the crystal conducts best", "lowest_plasmon_eV": 1.28, "interband_onset_eV": null, "width_of_clear_window_above_plasmon_eV": 0.0, "reflectance_percent": {"450 nm": 30, "550 nm": 27, "633 nm": 24, "650 nm": 23}, "permittivity_at_633_nm": {"ε1": 8.5, "ε2": 1.6}, "interband_ε2": {"0.5 eV": 19, "0.75 eV": 11, "1 eV": 3.2, "1.25 eV": 1.6, "1.5 eV": 0.71, "2 eV": 2.1, "3 eV": 6.2, "5 eV": 3.3}, "colour_CIELAB": {"L*": 59, "a*": -1, "b*": -3, "C*": 3}, "sunlight_absorbed_by_an_opaque_piece_percent": 70, "daylight_through_a_10_nm_film_percent": 60, "width_of_hyperbolic_range_eV": 0.0, "absorption_of_a_small_sphere_in_water_um2_per_um3": {"400 to 700 nm": 9.3, "700 to 1350 nm": 12}, "mean_interband_ε2_from_800_to_2500_nm": 6.5}, "ground_state": {"method": "r²SCAN", "program": "dft", "energy_above_hull_meV_per_atom": 70, "magnetic_order": "none"}, "notes_on_the_results": {"notes": ["The free electrons' plasma energy is 2.60 eV (2.7 along a, 2.7 along b and 2.3 perpendicular to the ab plane). The plasmon is given for light polarised in the direction in which the crystal conducts best. With the transitions between bands, the lowest plasmon lies at 1.28 eV, where that polarisation's ε₁ rises through zero and ε₂, with the free electrons' part, is 1.7.", "Up to 8 eV, the mean ε₂ of the transitions between bands has local peaks of 20 at 0.6 eV and 6.7 at 2.8 eV. For light polarised in the direction in which the crystal conducts best, the ε₂ of the transitions between bands is already over 1 at 0.3 eV, the lowest energy that is looked at, so no onset is given. But it falls under 1 higher up. Counting only energies below 5 eV, it stays there longest from 1.38 eV, and that stretch ends at 1.92 eV. It is over 1 at the plasmon, so no clear window, in which it would stay under 1, opens there.", "At 633 nm, depending on the polarisation, the reflectance runs from 24 to 26%, a contrast of 2 points.", "Between 0.5 and 5 eV, a small sphere of it in water absorbs with its most prominent peak at 1.12 eV, where its cross-section for each volume is 39 μm² per μm³ and ε is −3.0 + 2.2i for the polarisation that absorbs most. The sphere's plasmon needs ε₁ near −3.5 and a small ε₂.", "From 1.10 eV to 1.28 eV, ε₁ is negative for one polarisation and positive for another. But to count as hyperbolic it has to be larger in size than ε₂ in both, and no such range is 0.05 eV wide. Within that stretch it comes nearest at 1.22 eV, where ε is −0.90 + 1.9i along a and 1.2 + 2.5i perpendicular to the ab plane.", "The remaining notes are on the crystal's structure and ground state.", "The ground state's Fermi level lies about 0.6 eV below a gap of about 1.1 eV, with 1 hole between them for every 12 atoms."]}, "run_times": {"this_property": ["r²SCAN single point with independent-particle optics (12 atoms, 448 k-points, 127 bands, k·p interpolation between the k-points): 2.1 min on 16 vCPUs (Intel Xeon)."]}}